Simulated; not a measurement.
{"formula": "HfPdAu", "space_group": "I4mm", "property": "Bader charges", "method": {"name": "r²SCAN, with Bader's analysis of the density", "program": "our DFT code", "known_error": "In our tests on over 100 crystals, our DFT code's and VASP's mean charges of an element differed by 0.01 e in the median, and by about 0.3 e at most, in perchlorates, where our DFT code's match a calculation with all the electrons."}, "notes": ["A Bader charge is not an oxidation state: in a salt it's usually smaller, and in an alloy it also counts how the atoms share the space.", "Our own script averages the atoms' charges, and gives any maximum of the density on a bond between two like atoms of a non-metal or metalloid to those atoms.", "Electrons between the atoms, as in an electride, count as an atom's unless the density has a maximum there.", "The values leave out spin–orbit coupling."], "structure": {"cell": {"a": 3.486, "c": 8.656}, "sites": [["Hf", "2a", 0, 0, 0], ["Pd", "2a", 0, 0, 0.3412], ["Au", "2a", 0, 0, 0.668]], "relaxed_in": "r²SCAN", "starting_structure": "a calculated one from the Open Quantum Materials Database"}, "values": {"mean_charges_e": {"Hf": 1.86, "Pd": -0.82, "Au": -1.05}, "mean_basin_volumes_Å3": {"Hf": 12.8, "Pd": 18.6, "Au": 21.2}}, "ground_state": {"method": "r²SCAN", "program": "our DFT code", "energy_above_hull_meV_per_atom": 0, "magnetic_order": "none"}, "run_times": {"this_property": ["Our DFT code, r²SCAN single point with Bader charges (3 atoms, 4,000 k-points): 30 s on 4 vCPUs (AMD EPYC)."]}}